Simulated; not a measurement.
{"formula": "W2BeB", "space_group": "Amm2", "property": "orbital make-up of the electronic states", "method": {"name": "r²SCAN, with Löwdin's projections of the states", "program": "our DFT code", "known_error": "In our tests on 61 crystals, our DFT code and VASP agreed within 0.05 eV on a centre and 1 point on a share nine times in ten, but another choice of orbitals often changes a share by 10 to 60% of itself, and typically moves a centre by 0.1 eV, or by 0.3 for an early metal's d and 0.7 for a metal's p."}, "notes": ["Our DFT code projects the states on free atoms' orbitals, made orthogonal by Löwdin's method, and our own script averages over energy, so counts and shares are approximate.", "A shell's centre is the mean energy of the middle 80% of its filled states, over all its element's atoms, and its marks are the means around their 10% and 90% points. Its count includes its share of the bonds, so a formally empty shell has one too.", "Energies are from the Fermi level, and states are counted down to −17 eV. A shell may have gaps between its marks, so its centre is a mean and needn't be a level. Weight in a distant band can pull a mark far out, and the centre too.", "Densities of states are of both spins, and are converged to about 5%, except beside narrow peaks and in dips. Those at the Fermi level are averaged over about 0.1 eV, so beside a steep edge they take in its tail.", "The rest of the states lies in shells that aren't named, such as most elements' outer s, or in no orbital, as between the atoms. Most metals' empty p shells aren't projected on, so their neighbours' counts and shares take in part of that weight.", "These states are calculated without spin–orbit coupling, which would split W 5d."], "values": {"filled_shells": {"W 5d": {"electrons_per_atom": 4.9, "centre_eV": -3.79, "lower_mark_eV": -7.1, "upper_mark_eV": -1.2}, "B 2p": {"electrons_per_atom": 2.6, "centre_eV": -5.04, "lower_mark_eV": -7.9, "upper_mark_eV": -2.9}}, "states_at_the_fermi_level_per_eV_per_atom": 0.37, "mean_states_per_eV_per_atom_in_ranges_from_the_fermi_level": {"−1.5 to 0 eV": 0.22, "−0.3 to 0 eV": 0.32, "0 to 0.3 eV": 0.37, "0 to 1.5 eV": 0.39}, "shares_at_the_fermi_level_percent": {"W 5d": 86, "B 2p": 6, "the rest": 8}, "states_at_the_fermi_level_per_eV_per_atom_of_its_element": {"W 5d": 0.64, "B 2p": 0.095}}, "structure": {"cell": {"a": 3.17, "b": 3.179, "c": 8.57}, "sites": [["W", "2a", 0, 0, 0], ["W", "2b", 0.5, 0, 0.2958], ["Be", "2a", 0, 0, 0.7113], ["B", "2b", 0.5, 0, 0.5815]], "relaxed_in": "r²SCAN", "starting_structure": "a calculated one from the Open Quantum Materials Database"}, "ground_state": {"method": "r²SCAN", "program": "our DFT code", "energy_above_hull_meV_per_atom": 0, "magnetic_order": "none"}, "notes_on_the_results": {"notes": ["Within 1.5 eV of the Fermi level the density of states, per eV and atom and averaged over about 0.1 eV, is highest (0.47) at +1.30 eV. Within 1.5 eV of the Fermi level it is lowest (0.13) at −1.20 eV."]}, "run_times": {"this_property": ["Our DFT code, r²SCAN single point with density of states (4 atoms, 1,584 k-points, 10,164-point k-mesh for the density of states): 20 s on 16 vCPUs (Intel Xeon)."]}}